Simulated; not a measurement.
{"formula": "ZnGeAs2", "space_group": "I-42d", "property": "the elastic constants, and the bulk, shear and Young's moduli", "method": {"name": "small strains, starting from the crystal as relaxed in BEEF-vdW", "program": "VASP 6.6.1", "run_in": "BEEF-vdW", "as_run": ["VASP strained the relaxed crystal, in BEEF-vdW."], "in_general": "The cell is strained slightly along each independent direction, its atoms are relaxed, and the elastic constants are read from the stresses, in the ground state's own method and magnetic order. The moduli are Hill's means for a dense polycrystal at 0 K. They say how a perfect crystal gives at first, and nothing of when it yields or breaks. Our DFT code, VASP or ABINIT gives the forces and stresses, and our own scripts fit the constants to them. Outside our DFT code they also relax the atoms, and they correct VASP's stress for its cutoff."}, "notes": ["VASP strained the relaxed crystal, in BEEF-vdW."], "structure": {"cell": {"a": 5.793, "c": 11.438}, "sites": [["Zn", "4a", 0, 0, 0], ["Ge", "4b", 0, 0, 0.5], ["As", "8d", 0.251, 0.25, 0.125]], "relaxed_in": "BEEF-vdW", "starting_structure": "a measured one from the Crystallography Open Database"}, "values": {"bulk_modulus_in_GPa": 55, "shear_modulus_in_GPa": 36, "Young's_modulus_in_GPa": 89}, "notes_on_the_results": {"notes": ["Elastic constants in GPa (atoms relaxed under strains of about 2%, x along a and y in the plane of a and b): C₁₁ = 88.7, C₁₂ = 38.4, C₁₃ = 39.0, C₃₃ = 87.5, C₄₄ = 46.7, C₆₆ = 45.4.", "A polycrystal, by Hill's mean: bulk modulus 55.3 GPa, shear modulus 36.0 GPa, Young's modulus 88.7 GPa, Poisson's ratio 0.23."]}, "run_times": {"this_calculation": ["The learned potential PET-OMat, finite-difference Hessian to precondition DFT's relaxation, 4 runs (8 atoms): 8 to 10 s each on 4 vCPUs (Intel Xeon), summing to 35 s.", "VASP, BEEF-vdW relaxation in a fixed cell for the elastic constants, 4 runs (8 atoms, 12×12×12 k-mesh): from 15 min (3 steps) to 43 min (2 steps) on 16 vCPUs, summing to 1.9 h.", "Together these used 30 vCPU-hours."]}}